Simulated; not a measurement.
{"formula": "Ba2Pt4Ge3Bi", "space_group": "P-4m2", "property": "optical response and colour of a metal", "method": {"name": "r²SCAN", "program": "dft", "known_error": "In our tests on 21 metals, its reflectance near 633 nm missed the measured one by 4 percentage points in the median, but by 19 to 28 in copper, TiN and AuAl₂, and in an earlier test by 38 in VN."}, "notes": ["The spectrum is that of independent particles, without local fields or spin–orbit coupling. The free electrons' damping isn't calculated, but taken as 0.1 eV. The transitions between bands are smeared by 0.1 eV, and their lifetimes, which would smooth peaks and dips, are left out.", "A reflectance is a flat surface's at normal incidence, and the colour is that of its mirror reflection in daylight. They and ε are means over polarisations. The film is free-standing and has that mean ε, and the sunlight is AM1.5G. The sphere is far smaller than the wavelength, and a value for a range is a mean over photon energy. The dip is the lowest clear local minimum from 390 to 750 nm, and its place is only rough.", "The lowest plasmon is taken as the first energy at which ε₁ rises through zero with an ε₂ under 2, or under 5 if that zero is sharp. The strongest peak of energy loss can lie far higher. Over 8 eV ε₁ often grazes zero, so the plasmon can be many eV wide, and another zero could have counted. Its energy hasn't been tested against measurement."], "values": {"unscreened_plasma_energy_of_free_electrons_eV": 3.97, "least_unscreened_plasma_energy_over_polarisations_eV": 2.57, "polarisation_of_plasmon_and_onset": "across c", "lowest_plasmon_eV": 12.39, "interband_onset_eV": null, "reflectance_percent": {"450 nm": 43, "550 nm": 60, "633 nm": 57, "650 nm": 56}, "permittivity_at_633_nm": {"ε1": -3.1, "ε2": 21}, "dip_in_reflectance": {"wavelength_nm": 670, "reflectance_percent": 54}, "interband_ε2": {"0.5 eV": 52, "0.75 eV": 35, "1 eV": 37, "1.25 eV": 24, "1.5 eV": 22, "2 eV": 20, "3 eV": 8.1, "5 eV": 7.8}, "plasmonic_quality_−ε1/ε2_at_633_nm": 0.15, "colour_CIELAB": {"L*": 81, "a*": -6, "b*": 14, "C*": 15}, "sunlight_absorbed_by_an_opaque_piece_percent": 41, "daylight_through_a_10_nm_film_percent": 28, "width_of_hyperbolic_range_eV": 0.0, "absorption_of_a_small_sphere_in_water_um2_per_um3": {"400 to 700 nm": 24, "700 to 1350 nm": 5.5}, "mean_interband_ε2_from_800_to_2500_nm": 32}, "structure": {"cell": {"a": 4.682, "c": 10.13}, "sites": [["Ba", "2g", 0, 0.5, 0.244], ["Pt", "1a", 0, 0, 0], ["Pt", "1b", 0.5, 0.5, 0], ["Pt", "2g", 0, 0.5, 0.642], ["Ge", "1c", 0.5, 0.5, 0.5], ["Ge", "2g", 0, 0.5, 0.891], ["Bi", "1d", 0, 0, 0.5]], "relaxed_in": "r²SCAN", "starting_structure": "a calculated one from the Alexandria database"}, "ground_state": {"method": "r²SCAN", "program": "dft", "energy_above_hull_meV_per_atom": 70, "magnetic_order": "none"}, "notes_on_the_results": {"notes": ["The free electrons' plasma energy is 3.97 eV (4.5 across c and 2.6 along c). The plasmon is given for light polarised across c, where the crystal conducts best. That polarisation's ε₁ first rises through zero at 3.45 eV, but with an ε₂ of 7.1 that is too damped to count as a plasmon. The lowest zero that is sharp, or has little loss, is the plasmon at 12.39 eV.", "For light polarised across c, the ε₂ of the transitions between bands is already over 1 at 0.3 eV, the lowest energy that is looked at, so no onset is given. A clear window, in which it stays under 1 just above the plasmon, is looked for only where the plasmon lies under 5 eV.", "At 633 nm, depending on the polarisation, it reflects 56% across c and 61% along c, a contrast of 5 points.", "The absorption of a small sphere of it in water has no strong, clear peak between 0.5 and 5 eV, but rises to 49 μm² per μm³ by 5 eV. The sphere's plasmon needs ε₁ near −3.5 and a small ε₂.", "From 0.56 eV to 1.93 eV, ε₁ is negative for one polarisation and positive for another, and that is the widest of several such stretches. But to count as hyperbolic it has to be larger in size than ε₂ in both, and no such range is 0.05 eV wide. Within that stretch it comes nearest at 0.77 eV, where ε is −25 + 44i across c and 15 + 26i along c."]}, "run_times": {"this_property": ["r²SCAN single point with independent-particle optics (10 atoms, 294 k-points, 147-point k-mesh for the optics, 171 bands, k·p interpolation between the k-points): 1.8 min on 4 vCPUs (AMD EPYC)."]}}